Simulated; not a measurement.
{"formula": "Eu2GeS4", "space_group": "P2_1/m", "property": "phonon spectrum", "method": {"name": "harmonic phonons by finite displacements in r²SCAN", "program": "Our DFT code for the forces and phonopy 4.13 for the interpolation, with our own scripts for the force constants and sums", "known_error": "In our tests of r²SCAN, 11 of 136 crystals with a measured structure had an imaginary mode, and in 7 crystals whose lowest mode was at 20i to 73i cm⁻¹, VASP's lay within 9 cm⁻¹ of it."}, "notes": ["The force constants are from frozen waves at 8 distinct wavevectors, on a superlattice that is at least 13 Å across.", "The LO–TO splitting is from Born charges and ε∞ found by perturbation theory in our DFT code with PBEsol+U, on the crystal as relaxed in PBEsol+U, with a U of 8.8 eV on Eu, so the longitudinal modes and the highest frequency are less sure than the rest.", "The optical frequencies at Γ are without the shift of the longitudinal modes.", "The zone's boundary is listed only where a wave doubles the cell.", "The dispersion's lines are in the reciprocal axes of the conventional cell, and run from Γ up to the wave that doubles the primitive cell. A point with * is interpolated, which is least sure for the lowest branches, and can make a real mode imaginary. At ζ = 0 the longitudinal modes have their shift for that direction.", "A negative frequency is an imaginary one.", "Wavevectors q are in the reciprocal axes of the conventional cell.", "The remaining notes are on the crystal's structure and ground state.", "A real form can lie above another if it is made at high pressure or temperature. DFT can also misrank two forms, as r²SCAN puts rutile above anatase, and hcp Co above bcc.", "r²SCAN can make the volume of a compound of divalent Eu 5% too small.", "r²SCAN puts europium's filled 4f states too high, so the real gap may be much wider than r²SCAN's.", "r²SCAN can choose the wrong magnetic order, or give one to a crystal that really has none."], "caution": "Some of these results are doubtful; see the notes after them.", "structure": {"cell": {"a": 6.674, "b": 6.657, "c": 8.076, "beta": 107.93}, "sites": [["Eu", "2e", 0.2217, 0.25, 0.0547], ["Eu", "2e", 0.2606, 0.25, 0.5651], ["Ge", "2e", 0.7684, 0.25, 0.1973], ["S", "2e", 0.5773, 0.25, 0.3778], ["S", "2e", 0.5898, 0.25, 0.9173], ["S", "4f", 0.0072, 0.0041, 0.7427]], "relaxed_in": "r²SCAN", "starting_structure": "a calculated one from the Materials Project"}, "values": {"has_imaginary_modes": true, "most_imaginary_frequency_cm-1": -58, "most_imaginary_at": "Γ", "highest_frequency_cm-1": 424, "optical_frequencies_at_gamma_cm-1": [-58, -19, 17, 55, 61, 70, 73, 75, 81, 85, 91, 96, 107, 119, 121, 122, 131, 134, 143, 155, 157, 169, 183, 186, 190, 192, 203, 221, 239, 249, 255, 358, 362, 382, 383, 385, 388, 405, 409], "highest_longitudinal_frequency_at_gamma_cm-1": 424, "frequencies_at_zone_boundary_cm-1": {"q = (1/2, 0, 1/2)": [-47, -32, -14, 18, 35, 48, 50, 68, 68, 69, 80, 81, 89, 92, 95, 96, 121, 121, 124, 126, 129, 147, 150, 166, 182, 183, 186, 192, 194, 201, 230, 232, 252, 255, 356, 362, 382, 383, 388, 396, 410, 415], "q = (0, 0, 1/2)": [-44, -36, 23, 40, 43, 49, 49, 63, 69, 74, 74, 84, 86, 89, 91, 101, 118, 120, 127, 127, 134, 144, 157, 157, 180, 183, 191, 191, 193, 194, 234, 236, 252, 254, 357, 361, 382, 383, 390, 400, 405, 418], "q = (1/2, 0, 0)": [-43, -34, -33, 29, 56, 58, 59, 67, 69, 69, 74, 74, 87, 88, 93, 105, 117, 118, 121, 126, 128, 146, 153, 163, 172, 183, 189, 193, 202, 205, 221, 240, 249, 262, 362, 363, 382, 384, 386, 388, 412, 418], "q = (0, 1/2, 0)": [31, 31, 41, 41, 48, 48, 64, 64, 68, 68, 78, 78, 89, 89, 98, 98, 119, 119, 126, 126, 152, 152, 156, 156, 187, 187, 192, 192, 209, 209, 229, 229, 238, 238, 358, 358, 386, 386, 393, 393, 409, 409], "q = (1/2, 1/2, 0)": [34, 34, 45, 45, 54, 54, 56, 56, 67, 67, 82, 82, 91, 91, 95, 95, 115, 115, 120, 120, 153, 153, 157, 157, 190, 190, 196, 196, 204, 204, 229, 229, 240, 240, 358, 358, 386, 386, 399, 399, 405, 405], "q = (0, 1/2, 1/2)": [34, 34, 39, 39, 61, 61, 63, 63, 68, 68, 81, 81, 86, 86, 95, 95, 117, 117, 126, 126, 147, 147, 160, 160, 190, 190, 195, 195, 207, 207, 227, 227, 238, 238, 357, 357, 389, 389, 393, 393, 410, 410], "q = (1/2, 1/2, 1/2)": [37, 37, 45, 45, 55, 55, 63, 63, 69, 69, 75, 75, 85, 85, 93, 93, 122, 122, 123, 123, 152, 152, 158, 158, 190, 190, 196, 196, 207, 207, 226, 226, 239, 239, 356, 356, 392, 392, 396, 396, 405, 405]}, "dispersion_cm-1": {"(ζ, 0, 0)": {"ζ = 0": [-58, -19, 0, 0, 0, 17, 55, 61, 72, 73, 75, 81, 85, 91, 96, 108, 120, 121, 131, 134, 140, 143, 156, 157, 169, 183, 186, 190, 203, 206, 221, 239, 249, 269, 362, 366, 382, 383, 385, 388, 405, 424], "ζ = 1/4*": [-54, -28, -14, 25, 37, 45, 54, 63, 69, 71, 74, 76, 86, 90, 95, 107, 118, 120, 127, 130, 131, 145, 155, 161, 170, 183, 187, 191, 203, 206, 220, 239, 249, 266, 362, 365, 382, 384, 385, 388, 408, 421], "ζ = 1/2": [-43, -34, -33, 29, 56, 58, 59, 67, 69, 69, 74, 74, 87, 88, 93, 105, 117, 118, 121, 126, 128, 146, 153, 163, 172, 183, 189, 193, 202, 205, 221, 240, 249, 262, 362, 363, 382, 384, 386, 388, 412, 418]}, "(0, ζ, 0)": {"ζ = 0": [-19, 0, 0, 0, 17, 51, 55, 61, 70, 73, 75, 81, 85, 91, 96, 107, 119, 121, 122, 131, 134, 143, 155, 157, 170, 186, 190, 192, 203, 204, 221, 239, 249, 255, 359, 362, 383, 385, 388, 400, 405, 409], "ζ = 1/4*": [11, 21, 26, 32, 34, 59, 61, 65, 67, 68, 74, 81, 82, 93, 99, 105, 118, 120, 123, 129, 142, 149, 155, 156, 177, 187, 189, 196, 202, 208, 223, 236, 245, 248, 358, 360, 385, 387, 387, 398, 406, 409], "ζ = 1/2": [31, 31, 41, 41, 48, 48, 64, 64, 68, 68, 78, 78, 89, 89, 98, 98, 119, 119, 126, 126, 152, 152, 156, 156, 187, 187, 192, 192, 209, 209, 229, 229, 238, 238, 358, 358, 386, 386, 393, 393, 409, 409]}, "(0, 0, ζ)": {"ζ = 0": [-58, -19, 0, 0, 0, 17, 55, 61, 71, 73, 75, 81, 85, 91, 96, 109, 121, 122, 131, 134, 135, 143, 157, 161, 169, 183, 186, 190, 193, 203, 234, 239, 249, 258, 359, 362, 382, 383, 388, 404, 405, 422], "ζ = 1/4*": [-53, -23, 16, 23, 27, 41, 52, 64, 67, 72, 75, 79, 89, 90, 99, 102, 120, 122, 129, 131, 135, 144, 157, 159, 174, 183, 187, 190, 193, 200, 234, 238, 250, 256, 357, 363, 382, 383, 389, 402, 405, 420], "ζ = 1/2": [-44, -36, 23, 40, 43, 49, 49, 63, 69, 74, 74, 84, 86, 89, 91, 101, 118, 120, 127, 127, 134, 144, 157, 157, 180, 183, 191, 191, 193, 194, 234, 236, 252, 254, 357, 361, 382, 383, 390, 400, 405, 418]}}, "density_of_states": {"bin_width_cm-1": 25, "percent_of_modes": [2, 8, 13, 12, 9, 6, 6, 10, 4, 7, 1, 0, 0, 0, 5, 9, 5], "percent_imaginary": 2.4}, "mean_frequency_cm-1": null, "zero_point_energy_meV_per_atom": null, "vibrational_entropy_J_per_K_mol_atoms": null, "isochoric_heat_capacity_J_per_K_mol_atoms": null}, "ground_state": {"method": "r²SCAN", "program": "our DFT code", "energy_above_hull_meV_per_atom": 7, "magnetic_order": "ferromagnetic"}, "notes_on_the_results": {"notes": ["There are imaginary modes at 4 of the 8 wavevectors that were calculated. The lowest calculated mode is 58i cm⁻¹ at Γ. It has 72% of its kinetic energy on S and 23% on Eu, and moves the atoms mostly along b. S moves furthest. So the crystal would distort at 0 K, unless zero-point motion prevents it. Heat can make such a structure stable, which harmonic phonons can't show.", "The sums over the modes don't count as values, since they need every mode to be real. With every imaginary mode, which is 2.4% of all, taken as a real one of the same size, the sums over the zone give a mean frequency of 174 cm⁻¹, a zero-point energy of 32.3 meV per atom, and at 298 K an entropy of 37.4 and a heat capacity of 23.0 J/(K·mol of atoms). The lowest gap in the spectrum runs from 211 to 220 cm⁻¹.", "The forces are those of its calculated ferromagnetic order at 0 K.", "The remaining notes are on the crystal's structure and ground state.", "The crystal lies 7 meV per atom above another structure of this formula, one from the Materials Project in space group P2_1."]}, "run_times": {"this_property": ["Our DFT code, r²SCAN single point, 110 runs (spin-polarised): from 30 s (14 atoms, 192 k-points) to 8.1 min (28 atoms, 96 k-points) on 16 vCPUs, summing to 3.9 h.", "Our DFT code, PBEsol+U single point (14 atoms, 30 k-points, spin-polarised): 18 s on 4 vCPUs (Intel Xeon).", "Our DFT code, PBEsol+U single point (14 atoms, 120 k-points, spin-polarised): 14 s on 16 vCPUs (AMD EPYC).", "Our DFT code, PBEsol+U relaxation (14 atoms, 30 k-points, spin-polarised, 6 steps): 14 s on 16 vCPUs (AMD EPYC).", "Our DFT code, PBEsol+U single point with band energies, 2 runs (14 atoms, 120 k-points, spin-polarised): 14 s (bands at 36 k-points) and 32 s (bands at 78 k-points) on 16 vCPUs.", "Our DFT code, PBEsol+U DFPT permittivity and Born charges with their ground state (14 atoms, 48 k-points, further k-points of its own for the field's response, spin-polarised): 66 s on 16 vCPUs (AMD EPYC).", "phonopy, phonon spectrum and thermal properties from given force constants (14 atoms): 4 s on 4 vCPUs (AMD EPYC).", "phonopy, phonon density of states from given force constants (14 atoms): 2 s on 4 vCPUs (AMD EPYC).", "phonopy, phonon dispersion from given force constants (14 atoms): 2 s on 4 vCPUs (AMD EPYC).", "Together these used 63 vCPU-hours."]}}